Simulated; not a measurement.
{"formula": "Sr2BiSbO6", "space_group": "P2_1/c", "property": "refractive index and optical absorption", "method": {"name": "r²SCAN with spin–orbit coupling, by independent particles, with the shift that would give HSE06's gap without the coupling, and without excitons, local fields or phonons", "program": "dft", "known_error": "In our tests it missed 15 measured gaps of compounds of Tl, Pb or Bi by 0.4 eV on average, mostly too low, and eight refractive indices were 4% too high."}, "notes": ["Each transition is smeared by 0.1 eV, which limits how well an onset is placed.", "The remaining notes are on the crystal's structure and ground state.", "With spin–orbit coupling a gap in r²SCAN is usually too narrow, so it needn't be nearer the real one than the gap without."], "caution": "The crystal's structure or ground state is in some doubt; see the notes after the results.", "structure": {"cell": {"a": 5.867, "b": 5.999, "c": 10.189, "beta": 124.9}, "sites": [["Sr", "4e", 0.2614, 0.045, 0.7497], ["Bi", "2a", 0, 0, 0], ["Sb", "2d", 0.5, 0, 0.5], ["O", "4e", 0.1774, 0.0343, 0.2713], ["O", "4e", 0.2719, 0.6879, 0.0462], ["O", "4e", 0.3715, 0.2267, 0.0539]], "relaxed_in": "r²SCAN", "starting_structure": "a calculated one from the Alexandria database"}, "values": {"refractive_index_at_long_wavelengths": 2.14, "electronic_permittivity": 4.57, "refractive_index_at_589_nm": 2.23, "refractive_index_at_589_nm_by_polarisation": {"at 15° from c": 2.22, "along b": 2.24, "at 20° from a": 2.24}, "birefringence_at_long_wavelengths": 0.016, "birefringence_at_589_nm": 0.017, "abbe_number": 15, "onset_of_direct_absorption_at_1_per_μm_eV": 3.56, "onset_above_band_gap_eV": 0.73, "onset_of_direct_absorption_at_10_per_μm_eV": 3.72, "direct_absorption_at_589_nm_per_μm": 0, "efficiency_of_an_ideal_solar_cell_0.5_μm_thick_by_direct_absorption_percent": 0.8}, "ground_state": {"method": "r²SCAN", "program": "dft", "energy_above_hull_meV_per_atom": 5, "magnetic_order": "none"}, "notes_on_the_results": {"notes": ["Every transition is moved up by 0.70 eV, which without the coupling would make the least direct gap 3.98 eV, as in HSE06. The coupling narrows r²SCAN's least direct gap by 0.45 eV, to 2.83 eV, which the shift makes 3.53 eV. It narrows r²SCAN's band gap by 0.35 eV, and the same change turns the 3.19 eV in HSE06 into 2.83 eV.", "The polarisations' onsets lie close together: their spread, from where one reaches 1 per μm to where all do, is 0.04 eV.", "Up to 11 eV, the mean ε₂, smoothed by 0.1 eV, has peaks of 6.3 at 4.1 eV, 6.8 at 5.5 eV, 3.9 at 7.3 eV and 3.9 at 9.7 eV.", "Sunlight (AM1.5G) offers 2.8 mA/cm² above the band gap of 2.83 eV, of which a film 500 nm thick on a mirror, with no reflection at its front, absorbs 0.4 by direct transitions. With only the radiative loss of a perfect absorber with that gap, a film's efficiency would be 0.8%. With so indirect a gap a real film also absorbs with a phonon's help, as silicon does, and could be far more efficient.", "Without the coupling, by the same functional and shift, absorption would reach 1 per μm at 3.98 eV, which is 0.79 eV above its band gap of 3.19 eV; the index at 589 nm would be 2.17; the Abbe number would be 19.6; a film's efficiency would be 0.0%.", "The remaining notes are on the crystal's structure and ground state.", "Learned potentials relaxed some other structures of this formula and put them higher, and DFT didn't calculate them, so one may still be lower.", "Without spin–orbit coupling, a wide gap in r²SCAN of an oxide of Bi is typically within about 10% of the measured edge of absorption."]}, "run_times": {"this_property": ["r²SCAN single point (20 atoms, 36 k-points): 8 s on 4 vCPUs (AMD EPYC).", "HSE06 single point with band energies (20 atoms, 36 k-points, bands at 6 k-points): 30 s on 16 vCPUs (AMD EPYC).", "r²SCAN+SOC single point with band energies (20 atoms, 36 k-points, with a search for the band edges over many further k-points): 16 s on 16 vCPUs (AMD EPYC).", "r²SCAN+SOC single point with independent-particle optics (20 atoms, 108 k-points, 864-point k-mesh for the optics, 338 bands): 11 min on 16 vCPUs (AMD EPYC).", "r²SCAN single point with independent-particle optics (20 atoms, 108 k-points, 864-point k-mesh for the optics, 169 bands): 80 s on 16 vCPUs (AMD EPYC).", "r²SCAN single point with independent-particle optics (20 atoms, 60 k-points, 169 bands, k·p interpolation between the k-points): 1.7 min on 4 vCPUs (AMD EPYC).", "Together these used 3.6 vCPU-hours."]}}